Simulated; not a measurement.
{"film": "amorphous SiOₓ with x = 1.5", "guest": "Bi", "method": "Plane-wave PAW DFT in our DFT code, at Γ, in fixed periodic cells with one added atom of the guest. Many starts were proposed by a learned potential, and r²SCAN found every structure here, with a cutoff of 330 eV, coarse grids and a held total spin. Energies are single points at those structures, with a free spin and the program's search for lower electronic states, in r²SCAN, r²SCAN+rVV10 and PBEsol at 570 eV, and in HSE06 and DD-PBE0 at 510 eV. (The cutoffs are smooth, and the program's warnings quote their upper ends, 10% higher.) Another method may prefer another site, spin or path than r²SCAN's. DD-PBE0 is PBE0 with 1/ε∞ of exact exchange, here 0.39. A full shell with a wide gap was tested for a magnetic state only in r²SCAN. There is no spin–orbit coupling, and no thermal or zero-point term. A cell's highest filled and lowest empty Kohn–Sham levels are given where they lie at the guest, shifted for its images, which can put them outside the gap.", "cells": "The film is modelled by 5 periodic cells, with no surface, which were chosen from 12 for a low energy and a wide gap. Each was built from chosen groups, with no dangling bond, by Wooten, Winer and Weaire's bond switching on our own rough springs, at a chosen 2.2 g/cm³, so its chemistry is assumed, and a deposited film has more defects. The learned potential PET-MAD-S 1.6 then relaxed each, with or without a brief anneal, and kept whichever of 60 or more local disturbances lowered it, and r²SCAN+rVV10 relaxed it to zero stress. This record uses 2 of them.", "check_against_measurements": "We found no measured energy of solution or charge level to check these against. Ten ions' bonds in silica, two silicate glasses and As₂Se₃ were a mean of 3.7% from those in X-ray absorption, and mostly too long, which missed our mark of 3%. The measured ions have compensating charges nearby, which these lack, and six are in a glass of another composition.", "known_errors": "Cells scatter by a median 0.14 eV, and in 10 trials another seed's first search moved the stablest energy by a mean of 0.15 eV (each about 6% of a typical one), and at worst by 0.65 eV. In cells four times as large, 9 energies at charge +1 moved by a mean of 0.02 eV (about 1%), 16 at +2 by 0.10 eV (2%), and 10 at higher charges by 0.25 eV (5%), and at worst by 0.53 eV. About a tenth of charged sites have a potential that is centred away from the guest, and can be further off. VASP's r²SCAN, at the same structures, differed from 21 energies of solution by a mean of 0.04 eV (1.5%). A search twice as hard found a site over 0.1 eV lower for 16 of 81 charges, and ended that much higher for 3. Real films have rarer and deeper sites, and other defects, than a few small cells do, and their density may differ.", "film_alone": {"atoms_in_a_cell": {"Si": 44, "O": 66}, "density_g_per_cm3": 2.22, "r²SCAN_permittivity_at_Γ_as_a_median_of_three_cells": {"static": 4.45, "optical": 2.58}, "gap_at_Γ_eV": {"r²SCAN": 3.25, "r²SCAN+rVV10": 3.2, "PBEsol": 2.83, "HSE06": 4.02, "DD-PBE0": 5.84}}, "definitions": "An energy of solution is that of moving one atom from its own crystal (rhombohedral Bi, relaxed in each semilocal method on a dense mesh), or from the vacuum, to the lowest site found in a cell. Any electrons go to or from the middle of that method's gap. A real contact sets another Fermi level, and each eV higher adds the charge × 1 eV, so a negative energy needn't mean that the metal dissolves. A charge is the whole cell's, and needn't be the guest's oxidation state. Its images are corrected by Kumagai and Oba's scheme. Charges from −1 to +3 were tried. A learned potential relaxed over 100 starts in a cell, in its voids and its bonds, and at each charge r²SCAN relaxed the lowest few and some others. In cell 2 r²SCAN also started from low sites found there for Sb. The guest replaces no atom, so a slow reaction with the film could end lower. A charge has values only if r²SCAN leaves no loose electron, hole or spin in the film in at least half of the cells, though the film's own bonds may take up or give a pair of electrons. A level under 0 or over the gap lies in a band. Two of the film's atoms count as bonded up to 0.33 Å over their covalent radii's sum, unless both are Si, Ge, B or P and they share two or more N, O or C neighbours. A bond is listed as broken or made only if their distance also changes by over 0.5 Å, and a metal's contacts with metals, Si or Ge aren't listed.", "stablest_charge_at_mid-gap": {"r²SCAN": "0", "r²SCAN+rVV10": "0", "PBEsol": "0", "HSE06": "0", "DD-PBE0": "0"}, "its_mean_energy_of_solution_eV": {"from_its_crystal": {"r²SCAN": 2.08, "r²SCAN+rVV10": 1.9, "PBEsol": 2.42}, "from_the_free_atom": {"r²SCAN": -0.2, "r²SCAN+rVV10": -0.65, "PBEsol": -0.48, "HSE06": 0.11, "DD-PBE0": 0.2}}, "references'_moments_μB": {"the_free_atom": 3.0}, "mean_charge_levels_over_the_valence_edge_eV": {"r²SCAN": {"+3/+2": -1.07, "+2/+1": -0.39, "+1/0": 0.53, "0/−1": 2.33}, "r²SCAN+rVV10": {"+3/+2": -1.07, "+2/+1": -0.38, "+1/0": 0.51, "0/−1": 2.29}, "PBEsol": {"+3/+2": -0.96, "+2/+1": -0.23, "+1/0": 0.37, "0/−1": 1.74}, "HSE06": {"+3/+2": -0.66, "+2/+1": 0.08, "+1/0": 1.04, "0/−1": 2.78}, "DD-PBE0": {"+3/+2": 0.17, "+2/+1": 0.94, "+1/0": 2.02, "0/−1": 3.84}}, "methods_agree_on": {"the_stablest_charge": true, "the_sign_from_its_crystal": true, "the_sign_from_the_free_atom": false}, "by_charge": {"−1": {"mean_from_its_crystal_eV": {"r²SCAN": 2.78, "r²SCAN+rVV10": 2.59, "PBEsol": 2.74}, "mean_from_the_free_atom_eV": {"r²SCAN": 0.5, "r²SCAN+rVV10": 0.04, "PBEsol": -0.16, "HSE06": 0.88, "DD-PBE0": 1.11}, "r²SCAN_lowest_sites": {"cell 1": {"from_its_crystal_eV": 3.43, "charge_correction_in_that_eV": 0.35, "film's_bonds_changed": {"broken": {"Si–Si": 1}}, "neighbours_Å": "Si 2.49, Si 2.53", "cell's_moment_μB": 0, "highest_filled_level": {"over_the_film's_valence_edge_eV": 2.81, "share_on_the_guest": 0.58}, "atoms_within_3.6_Å_of_the_guest_xyz": "Si -1.68 1.59 -0.94; Si 1.66 1.85 -0.48; O -1.51 -2.73 1.06; O 2.66 1.78 0.87; O -0.84 -1.03 3.05; O 2.45 1.33 -1.85; O -2.87 0.62 -1.60; O -2.35 2.43 0.34; O 1.06 -0.63 -3.34; Si -0.69 -2.52 2.47"}, "cell 2": {"from_its_crystal_eV": 2.14, "charge_correction_in_that_eV": 0.36, "film's_bonds_changed": {"broken": {"Si–Si": 1}}, "neighbours_Å": "Si 2.59, Si 2.60", "cell's_moment_μB": 0, "highest_filled_level": {"over_the_film's_valence_edge_eV": 2.26, "share_on_the_guest": 0.53}, "atoms_within_3.6_Å_of_the_guest_xyz": "Si 1.14 0.72 2.22; Si 2.11 -1.51 -0.11; O -2.99 0.43 1.44; O 0.66 -0.58 -3.30; O 2.51 -1.63 -1.72; O 0.41 3.50 0.62; Si 1.68 2.83 1.40"}}}, "0": {"mean_from_its_crystal_eV": {"r²SCAN": 2.08, "r²SCAN+rVV10": 1.9, "PBEsol": 2.42}, "mean_from_the_free_atom_eV": {"r²SCAN": -0.2, "r²SCAN+rVV10": -0.65, "PBEsol": -0.48, "HSE06": 0.11, "DD-PBE0": 0.2}, "r²SCAN_lowest_sites": {"cell 1": {"from_its_crystal_eV": 2.4, "film's_bonds_changed": "none", "neighbours_Å": "none (the nearest is O at 3.12)", "cell's_moment_μB": 3.0, "guest's_Hirshfeld_moment_μB": 2.31, "highest_filled_level": {"over_the_film's_valence_edge_eV": 1.14, "share_on_the_guest": 0.7}, "lowest_empty_level": {"over_the_film's_valence_edge_eV": 2.69, "share_on_the_guest": 0.51}, "atoms_within_3.6_Å_of_the_guest_xyz": "O -1.69 -1.95 -1.75; O -1.80 1.91 -1.93; O 0.43 2.08 2.58; O 3.18 0.59 -0.97; O 2.08 -2.57 1.13; O 2.57 2.19 0.97"}, "cell 2": {"from_its_crystal_eV": 1.77, "film's_bonds_changed": {"broken": {"Si–Si": 1}}, "neighbours_Å": "Si 2.65, Si 2.65", "cell's_moment_μB": 1.0, "guest's_Hirshfeld_moment_μB": 0.67, "highest_filled_level": {"over_the_film's_valence_edge_eV": 0.39, "share_on_the_guest": 0.48}, "lowest_empty_level": {"over_the_film's_valence_edge_eV": 1.62, "share_on_the_guest": 0.54}, "atoms_within_3.6_Å_of_the_guest_xyz": "Si 1.16 0.81 2.24; Si 2.17 -1.51 -0.17; O -3.00 0.47 1.40; O 0.68 -0.48 -3.31; O -0.02 -2.97 1.73; O 2.55 -1.53 -1.77; O 0.34 3.46 0.56; O 0.27 0.41 3.56"}}}, "+1": {"mean_from_its_crystal_eV": {"r²SCAN": 3.17, "r²SCAN+rVV10": 2.99, "PBEsol": 3.46}, "mean_from_the_free_atom_eV": {"r²SCAN": 0.89, "r²SCAN+rVV10": 0.45, "PBEsol": 0.56, "HSE06": 1.08, "DD-PBE0": 1.09}, "r²SCAN_lowest_sites": {"cell 1": {"from_its_crystal_eV": 3.15, "charge_correction_in_that_eV": 0.34, "film's_bonds_changed": "none", "neighbours_Å": "O 2.49, O 2.62", "cell's_moment_μB": 2.0, "guest's_Hirshfeld_moment_μB": 1.56, "highest_filled_level": {"over_the_film's_valence_edge_eV": -0.47, "share_on_the_guest": 0.51}, "lowest_empty_level": {"over_the_film's_valence_edge_eV": 1.31, "share_on_the_guest": 0.69}, "atoms_within_3.6_Å_of_the_guest_xyz": "O 2.27 0.87 -0.55; O -2.23 -1.37 0.00; O -2.36 0.05 2.10; O 1.05 1.22 -2.79; O 0.94 -2.37 -2.06; O 1.69 2.63 1.19; Si -2.37 -1.93 -1.60; Si 2.91 1.71 0.74; Si -2.82 -1.38 1.55; O -0.47 -3.49 -0.12; Si 2.51 1.35 -2.14"}, "cell 2": {"from_its_crystal_eV": 3.19, "charge_correction_in_that_eV": 0.34, "film's_bonds_changed": "none", "neighbours_Å": "O 2.50, O 2.64", "cell's_moment_μB": 2.0, "guest's_Hirshfeld_moment_μB": 1.64, "lowest_empty_level": {"over_the_film's_valence_edge_eV": 0.93, "share_on_the_guest": 0.74}, "atoms_within_3.6_Å_of_the_guest_xyz": "O 1.57 -1.74 -0.85; O -1.67 1.60 1.27; O -2.73 1.16 -1.12; O 2.81 -0.91 1.19; Si -2.79 2.14 0.16; Si 2.89 -2.09 0.13"}}}, "+2": {"mean_from_its_crystal_eV": {"r²SCAN": 5.18, "r²SCAN+rVV10": 4.97, "PBEsol": 5.1}, "mean_from_the_free_atom_eV": {"r²SCAN": 2.9, "r²SCAN+rVV10": 2.42, "PBEsol": 2.2, "HSE06": 3.02, "DD-PBE0": 3.08}, "r²SCAN_lowest_sites": {"cell 1": {"from_its_crystal_eV": 5.3, "charge_correction_in_that_eV": 1.36, "film's_bonds_changed": "none", "neighbours_Å": "O 2.36, O 2.42, O 2.46, O 2.74", "cell's_moment_μB": 1.0, "guest's_Hirshfeld_moment_μB": 0.73, "lowest_empty_level": {"over_the_film's_valence_edge_eV": -0.25, "share_on_the_guest": 0.61}, "atoms_within_3.6_Å_of_the_guest_xyz": "O -0.53 0.87 -2.12; O 1.96 -1.27 -0.63; O -1.56 -0.12 1.90; O 0.56 -1.46 2.25; O 0.01 -2.89 -1.38; Si -0.53 -0.63 3.17; O 0.40 2.60 1.99; Si 1.48 -2.88 -0.74; Si -0.39 -0.32 -3.36; O 2.57 1.92 -1.14; Si -0.44 2.58 -2.19; O -3.50 -0.21 0.06; Si 3.41 -0.84 0.22; O -1.35 3.18 -0.96"}, "cell 2": {"from_its_crystal_eV": 5.07, "charge_correction_in_that_eV": 1.02, "film's_bonds_changed": {"broken": {"Si–Si": 1}, "made": {"Si–O": 1}}, "neighbours_Å": "O 2.58, Si 2.66", "cell's_moment_μB": 1.0, "guest's_Hirshfeld_moment_μB": 0.79, "lowest_empty_level": {"over_the_film's_valence_edge_eV": 0.0, "share_on_the_guest": 0.64}, "atoms_within_3.6_Å_of_the_guest_xyz": "O 2.52 0.49 0.20; Si -1.39 0.34 2.25; O -2.48 -0.30 1.13; O 1.73 0.70 -2.25; O -0.74 1.13 -3.05; Si 3.10 0.55 -1.38; Si 2.99 0.03 1.79"}}}, "+3": {"mean_from_its_crystal_eV": {"r²SCAN": 7.88, "r²SCAN+rVV10": 7.64, "PBEsol": 7.47}, "mean_from_the_free_atom_eV": {"r²SCAN": 5.6, "r²SCAN+rVV10": 5.09, "PBEsol": 4.57, "HSE06": 5.69, "DD-PBE0": 5.82}, "r²SCAN_lowest_sites": {"cell 1": {"from_its_crystal_eV": 7.54, "charge_correction_in_that_eV": 2.66, "film's_bonds_changed": {"broken": {"Si–Si": 1, "Si–O": 1}, "made": {"Si–O": 2}}, "neighbours_Å": "O 2.48, Si 2.70, Si 2.72", "cell's_moment_μB": 0, "lowest_empty_level": {"over_the_film's_valence_edge_eV": -0.59, "share_on_the_guest": 0.22}, "atoms_within_3.6_Å_of_the_guest_xyz": "O 2.04 -0.39 1.35; Si 1.64 -0.86 -1.96; Si -0.13 -2.59 -0.81; O -1.89 1.94 -0.72; O -1.10 1.11 2.67; O 2.98 -0.96 -1.03; O -1.12 0.06 -3.18; Si 2.15 0.86 2.53; O 0.01 2.27 -2.60; O -3.39 0.30 0.70; Si 3.20 -1.34 0.57; Si 0.20 2.09 2.82; O 1.55 0.19 -3.19; O -0.11 -3.52 0.50"}, "cell 2": {"from_its_crystal_eV": 8.22, "charge_correction_in_that_eV": 2.6, "film's_bonds_changed": {"broken": {"Si–Si": 1}, "made": {"Si–O": 1}}, "neighbours_Å": "O 2.39, O 2.44, O 2.67, Si 3.04", "cell's_moment_μB": 0, "lowest_empty_level": {"over_the_film's_valence_edge_eV": -0.89, "share_on_the_guest": 0.57}, "atoms_within_3.6_Å_of_the_guest_xyz": "O 2.13 1.01 0.37; O 1.18 -1.85 1.07; O 1.19 1.45 -1.89; Si -1.77 0.93 2.30; O 0.15 -2.95 -0.92; Si 2.68 1.27 -1.23; O -3.03 0.35 1.43; Si 1.72 -1.35 2.59; Si 2.61 0.75 2.03; Si 1.42 -3.19 0.06; O -1.22 1.87 -2.70"}}}}, "run_times": ["the guest's starting places, by geometry alone, 2 runs: 11 s each on 4 vCPUs (AMD EPYC 9755).", "relaxations with a learned potential, and not DFT, 20 runs (111 atoms): 3 to 20 s each on one shared H100.", "relaxations at each charge, in r²SCAN at the searches' cutoff, in our DFT code, 2 runs (111 atoms): 223 to 226 s each on one H100.", "single points in r²SCAN, then r²SCAN+rVV10, then PBEsol, with the search for lower states, in our DFT code, 12 runs (110 to 111 atoms): 56 to 654 s each on 8 vCPUs (AMD EPYC, AMD EPYC 9755).", "single points in HSE06, then DD-PBE0, with the search for lower states, in our DFT code, 2 runs (110 atoms): 13 to 14 s each on one H200.", "relaxations of the film with the guest taken out, in r²SCAN at the searches' cutoff, in our DFT code, 2 runs (110 atoms): 382 to 528 s each on 4 vCPUs (AMD EPYC 9755).", "single points in r²SCAN, with the search for lower states, in our DFT code, 2 runs (110 atoms): 58 to 142 s each on 8 vCPUs (AMD EPYC 9755).", "single points in HSE06, then DD-PBE0, with the search for lower states, in our DFT code, 10 runs (111 atoms): 14 to 51 s each on one H100.", "relaxations at each charge, in r²SCAN at the searches' cutoff, in our DFT code, 5 runs (111 atoms): 72 to 317 s each on 4 vCPUs (AMD EPYC 9755).", "the free atom in r²SCAN, in our DFT code (1 atoms): 50 s on 8 vCPUs (AMD EPYC).", "the free atom in r²SCAN+rVV10, in our DFT code (1 atoms): 84 s on 8 vCPUs (AMD EPYC).", "the free atom in PBEsol, in our DFT code (1 atoms): 26 s on 8 vCPUs (AMD EPYC).", "the free atom in HSE06, in our DFT code (1 atoms): 40 s on 8 vCPUs (AMD EPYC).", "the free atom in DD-PBE0, in our DFT code (1 atoms): 40 s on 8 vCPUs (AMD EPYC 9755).", "the guest's own crystal, relaxed in r²SCAN, in our DFT code (2 atoms): 26 s on 8 vCPUs (AMD EPYC).", "the guest's own crystal, relaxed in r²SCAN+rVV10, in our DFT code (2 atoms): 35 s on 8 vCPUs (AMD EPYC).", "the guest's own crystal, relaxed in PBEsol, in our DFT code (2 atoms): 16 s on 8 vCPUs (AMD EPYC)."]}